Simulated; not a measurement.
{"formula": "AlAs", "space_group": "F-43m", "property": "sound speeds, the Debye temperature, and rough estimates of the thermal conductivity", "method": {"name": "Christoffel's equation for sound, starting from the crystal as relaxed in PBE", "program": "dft", "run_in": "PBE", "by_quantity": ["Debye temperature, longitudinal speed of sound, transverse speed of sound: PBE, from the elastic constants"], "in_general": "The elastic constants, from strained cells in the ground state's own method, give the speeds and the Debye temperature. Cahill's model gives the conductivity of a glass, and Slack's formula a rough one for the crystal, with no scattering calculated and the anharmonicity guessed from Poisson's ratio. In our test on 51 measured crystals, with r²SCAN's elastic constants, Slack's was typically off by a factor of 2.6, either way. The ground state's own program gives the stresses. Our own scripts fit the elastic constants to them, and apply the published formulas."}, "structure": {"cell": {"a": 5.728}, "sites": [["Al", "4a", 0, 0, 0], ["As", "4c", 0.25, 0.25, 0.25]], "relaxed_in": "PBE", "starting_structure": "a measured one from the Crystallography Open Database"}, "values": {"longitudinal_sound_speed_of_a_polycrystal_in_km/s": 5.79, "shear_sound_speed_of_a_polycrystal_in_km/s": 3.33, "Debye_mean_of_the_sound_speeds_in_km/s": 3.67, "highest_sound_speed_in_any_direction_in_km/s": 6.14, "lowest_sound_speed_in_any_direction_in_km/s": 2.77, "acoustic_impedance_of_a_polycrystal_in_MRayl": 20.8, "Debye_temperature_from_the_elastic_constants_in_K": 382, "least_lattice_thermal_conductivity_at_300_K_by_Cahill's_model_in_W/(m_K)": 0.76, "lattice_thermal_conductivity_at_300_K_by_Slack's_formula_in_W/(m_K)": 23.9}, "notes_on_the_results": {"notes": ["Sound, from the elastic constants by the DFT code's PBE: in a polycrystal 5.79 km/s lengthwise and 3.33 in shear, from a bulk modulus of 67.3 GPa, a shear modulus of 40.0 GPa and a density of 3.60 g/cm³. Its acoustic impedance is 20.8 MRayl.", "The three waves' speeds in km/s are 5.37, 3.77 and 3.77 along a. Over all directions they range from 2.77 to 6.14.", "Debye temperature: 382 K, from a mean speed of 3.67 km/s, which is over the single crystal's directions and weights the slowest waves most.", "Cahill's model gives 0.76 W/(m K) at 300 K for the conductivity that its lattice would have as a glass, which is roughly the least that it could have.", "Slack's formula gives 24 W/(m K) at 300 K, for 2 atoms in the primitive cell and a Grüneisen parameter of 1.51, which is only guessed from Poisson's ratio, 0.25. No scattering of phonons was calculated."]}, "run_times": {"this_calculation": ["PBE relaxation in a fixed cell for the elastic constants, 2 runs (2 atoms, 7×7×7 k-mesh, 3 steps): 3 to 5 s each on 4 vCPUs (Intel Xeon)."]}}